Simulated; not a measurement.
{"conductor": "Ru (hcp)", "grain_boundary": "asymmetric 86° boundary (8 -9 1 5)/(4 -3 -1 -15)", "guest": "O", "series": ["One O atom in each repeat of the asymmetric 86° boundary (8 -9 1 5)/(4 -3 -1 -15) of Ru (hcp)"], "method_of_the_energies": "Plane-wave PAW DFT in our DFT code, at 0 K, without vibrations or spin–orbit coupling. The periodic cell has 234 atoms, and two boundaries about 15 Å apart, which an inversion makes alike. r²SCAN relaxed its atoms (to 0.015 eV/Å, on a coarser mesh, and without the program's test for saddles) and its third vector. The energies are single points on a mesh of 20 k-points in the whole zone, in a single layer along the normal, with a Gaussian smearing of 0.15 eV extrapolated to none, and with the search for lower electronic states on. Those in PBEsol and RPBE are on r²SCAN's structures, scaled evenly to each method's own bulk volume. The plane waves fade out smoothly around 540 eV in r²SCAN, 510 eV in PBEsol and 510 eV in RPBE. The segregation energy is the cost of moving the guest to the boundary from the perfect crystal, so a negative one favours the boundary. In the perfect crystal the guest has the lowest of 3 forms that r²SCAN relaxed, in holes that a learned potential proposed or in an atom's place. That cell is fixed, and has 144 sites and 66 k-points. Any of the host's atoms that are gained or lost count at the bulk's energy. The clean boundary has the same cutoffs and k-points.", "method_of_the_resistance": "Landauer transmission at zero bias between two semi-infinite perfect crystals, from plane-wave PAW DFT in our DFT code, in r²SCAN, PBEsol and LAK (the meta-GGA of Lebeda, Aschebrock and Kümmel), all on one structure. The junction's potential comes from a slab of 350 atoms, with about 15 Å or more of each crystal, k-points that span 38 Å or more, a Gaussian smearing of 0.1 eV and no search for lower electronic states. Each crystal's potential comes from a bulk run of its own. The plane waves fade out smoothly around 540 eV in r²SCAN, 510 eV in PBEsol and 570 eV in LAK. The conductance per area, G, is averaged over the electrons' energies at 300 K, with the atoms at rest, and is summed over 52 inequivalent k-points in r²SCAN, on a fixed mesh of 10×10. With G₁ and G₂ the perfect crystals' ballistic conductances, the specific resistance is 1/G − (1/G₁ + 1/G₂)/2, a formula that takes the arriving electrons' directions to be randomised. 1 fΩ m² is 10⁻¹⁵ Ω m². The junction is one boundary of the periodic cell, cut midway to the next on each side, and not relaxed again. The program's second, refined self-consistent run was left out.", "structure_found_by": "The clean boundary is the lowest that r²SCAN relaxed after a search on learned potentials. The learned potential PET-MAD relaxed one O atom in each of 161 of the boundary's holes, which gave 143 unlike sites that lie within 4 Å of its plane and beside a disturbed atom. This series takes that potential's three lowest, and others spread evenly over its ranks. This one was number 27 from the lowest, and r²SCAN relaxed it, with no annealing. The guests repeat with the cell.", "tests": "For three lone O and C atoms at such boundaries in Ru and Cu, finer meshes at the boundary changed the segregation energy by at most 0.025 eV (2.5%). A finer sum over k-points, with 15 Å of each crystal in place of 11, changed the added resistance by at most 3% of itself. Thicker grains weren't tested with a guest. Without one, grains about 1.7 times as thick changed the resistance by 7% in MoSi2, by 4% in Cu and by under 2% in seven other conductors. On 15 ordered grain boundaries in 11 conductors, 25 Å of each crystal in the slab changed the resistance by at most 0.5%. As a second code, SIESTA with TBtrans repeated 21 of our smaller general boundaries and faults in PBEsol, on the same structures and by the same formula. Of those, 9 had guests, and all were drawn at random. Our DFT code's whole resistance differed from SIESTA's by a median 0.9%, and by at most 19%.", "lab_check": "We found no usable measurement of what a known amount of an impurity adds to a boundary's resistance. On elemental metals' clean boundaries this method missed its lab check, as in earlier studies, since real polycrystals resisted up to several times as much. These energies haven't been compared with measurements.", "geometry": {"chosen": "At random, from the boundaries with unlike planes on the two sides that fit a small periodic cell, are turned by over 15° and lie over 10° from a symmetric one. It stands for a general boundary, but isn't a draw from a real film's.", "lower grain": {"plane": "(8 -9 1 5)", "along_x": "[0 -1 1 -2]"}, "upper grain": {"plane": "(4 -3 -1 -15)", "along_x": "[-2 -5 7 0]"}, "disorientation_deg": 86, "that_smallest_equivalent_rotation's_axis_from_the_boundary's_normal_deg": 52, "largest_strain_of_either_grain_in_the_plane_percent": 0.14, "r²SCAN_lattice_constants_A": [2.704, 2.704, 4.262]}, "guests_per_nm2": 0.97, "segregation_energy_eV": {"r²SCAN": -1.71, "PBEsol": -1.9, "RPBE": -1.64}, "resistance": {"r²SCAN": {"specific_resistance_fOhm_m2": 0.82, "conductance_per_fOhm_m2": 0.6994, "perfect_crystal's_ballistic_conductance_per_fOhm_m2": {"lower grain": 1.53, "upper grain": 1.76}, "percent_of_channels_reflected": {"lower grain": 54.4, "upper grain": 60.3}, "percent_that_must_reflect_for_want_of_a_channel_at_the_same_wavevector_of_this_cell": {"lower grain": 0.0, "upper grain": 13.0}, "change_in_the_resistance_on_every_other_k_point_percent": 0.5}, "PBEsol": {"specific_resistance_fOhm_m2": 0.82, "conductance_per_fOhm_m2": 0.6979, "perfect_crystal's_ballistic_conductance_per_fOhm_m2": {"lower grain": 1.53, "upper grain": 1.75}, "percent_of_channels_reflected": {"lower grain": 54.3, "upper grain": 60.2}, "percent_that_must_reflect_for_want_of_a_channel_at_the_same_wavevector_of_this_cell": {"lower grain": 0.0, "upper grain": 13.0}, "change_in_the_resistance_on_every_other_k_point_percent": 0.4}, "LAK": {"specific_resistance_fOhm_m2": 0.829, "conductance_per_fOhm_m2": 0.6958, "perfect_crystal's_ballistic_conductance_per_fOhm_m2": {"lower grain": 1.54, "upper grain": 1.77}, "percent_of_channels_reflected": {"lower grain": 54.7, "upper grain": 60.6}, "percent_that_must_reflect_for_want_of_a_channel_at_the_same_wavevector_of_this_cell": {"lower grain": 0.0, "upper grain": 13.0}, "change_in_the_resistance_on_every_other_k_point_percent": 0.6}}, "its_range_across_methods_as_percent_of_their_mean": 1.1, "resistivity_that_one_such_boundary_across_a_line_every_10_nm_would_add_uOhm_cm": {"r²SCAN": 8.2, "PBEsol": 8.2, "LAK": 8.29}, "the_clean_boundary": {"r²SCAN_energy_J_m2": 2.27, "specific_resistance_fOhm_m2": {"r²SCAN": 0.814, "PBEsol": 0.816, "LAK": 0.822}}, "added_resistance": {"fOhm_m2": {"r²SCAN": 0.006, "PBEsol": 0.005, "LAK": 0.007}, "as_percent_of_the_clean": {"r²SCAN": 0.8, "PBEsol": 0.6, "LAK": 0.9}, "agreement": "It's within our margin of 1.5% in every method.", "fOhm_m2_on_every_other_k_point": {"r²SCAN": 0.004, "PBEsol": 0.003, "LAK": 0.005}}, "the_boundary": {"about": "In r²SCAN, against the perfect crystal with as many atoms. An atom is disturbed if its dozen or so nearest neighbours lie, as a root mean square, over 0.26 Å from their places on either side. Those counts, the distances and the holes are of the host's atoms alone. A guest's neighbours reach to 1.25 times its shortest bond to another element, allowing for the atoms' sizes.", "guests": [{"height_over_the_boundary's_plane_A": 0.5, "neighbours_A": [["Ru", 1.99], ["Ru", 2.09], ["Ru", 2.1], ["Ru", 2.21], ["Ru", 2.48]], "Voronoi_volume_A3": 10.8, "Bader_charge_e": -0.96}], "the_guest_in_the_bulk": {"sort": "an added atom", "neighbours_A": [["Ru", 1.88], ["Ru", 1.91], ["Ru", 1.91], ["Ru", 1.91]], "Voronoi_volume_A3": 9.9, "Bader_charge_e": -0.98}, "farthest_that_a_host_atom_moved_A": 0.25, "with_the_guests": {"repeat's_area_A2": 103.6, "excess_volume_A3_per_A2": 0.37, "disturbed_atoms_per_nm2": 38.6, "thickness_of_their_layer_A": 6.8, "change_in_pairs_within_3.24_A_per_nm2": {"Ru–Ru": -20.3}, "shortest_distances_A": {"Ru–Ru": {"here": 2.39, "in_the_bulk": 2.64}}, "roomiest_hole's_distance_to_its_atoms_A": {"here": 2.2, "in_the_bulk": 1.89}}, "clean": {"repeat's_area_A2": 103.6, "excess_volume_A3_per_A2": 0.33, "disturbed_atoms_per_nm2": 38.6, "thickness_of_their_layer_A": 6.7, "change_in_pairs_within_3.24_A_per_nm2": {"Ru–Ru": -19.3}, "shortest_distances_A": {"Ru–Ru": {"here": 2.38, "in_the_bulk": 2.64}}, "roomiest_hole's_distance_to_its_atoms_A": {"here": 2.19, "in_the_bulk": 1.89}}}, "structure": {"repeat_in_the_plane_A": [[9.7382, 0.0, 0.0], [0.3638, 10.6345, 0.0]], "lower_crystal": {"fills_the_heights_below_A": -0.13, "vectors_A": [[9.7382, 0.0, 0.0], [0.3638, 10.6345, 0.0], [1.1266, -2.4437, 0.2608]], "atoms_A": [["Ru", 5.617, 1.09, -0.022], ["Ru", 4.123, 0.629, 2.108]]}, "atoms_between_A": [["Ru", 5.617, 1.09, -0.023], ["Ru", 4.485, 9.545, 0.023], ["Ru", 7.105, 9.277, 0.234], ["Ru", 5.61, 7.102, 0.285], ["Ru", 8.231, 6.833, 0.501], ["Ru", 6.733, 4.658, 0.549], ["Ru", 9.357, 4.391, 0.764], ["Ru", 7.858, 2.217, 0.805], ["Ru", 0.75, 1.952, 1.024], ["Ru", 9.35, 10.403, 1.061], ["Ru", 2.238, 10.137, 1.288], ["Ru", 0.742, 7.959, 1.315], ["Ru", 3.367, 7.699, 1.545], ["Ru", 1.874, 5.52, 1.584], ["Ru", 4.498, 5.254, 1.815], ["Ru", 3.001, 3.079, 1.851], ["Ru", 5.615, 2.811, 2.061], ["Ru", 4.126, 0.627, 2.111], ["Ru", 6.736, 0.362, 2.311], ["Ru", 5.618, 8.822, 2.372], ["Ru", 8.232, 8.547, 2.582], ["Ru", 6.747, 6.375, 2.637], ["Ru", 9.364, 6.112, 2.825], ["Ru", 7.88, 3.928, 2.906], ["Ru", 0.769, 3.677, 3.108], ["Ru", 8.992, 1.488, 3.139], ["Ru", 1.894, 1.224, 3.344], ["Ru", 0.757, 9.682, 3.425], ["Ru", 3.377, 9.411, 3.619], ["Ru", 1.864, 7.253, 3.675], ["Ru", 4.497, 6.976, 3.873], ["Ru", 2.99, 4.805, 3.955], ["Ru", 5.622, 4.525, 4.153], ["Ru", 4.098, 2.322, 4.215], ["Ru", 6.723, 2.061, 4.396], ["Ru", 5.561, 10.517, 4.495], ["Ru", 8.202, 10.282, 4.641], ["Ru", 6.73, 8.093, 4.76], ["Ru", 9.371, 7.824, 4.93], ["Ru", 7.879, 5.66, 4.98], ["Ru", 0.758, 5.42, 5.215], ["Ru", 9.018, 3.25, 5.228], ["Ru", 0.384, 0.776, 5.386], ["Ru", 1.884, 2.939, 5.499], ["Ru", 1.908, 8.987, 5.761], ["Ru", 2.959, 0.532, 5.829], ["Ru", 3.026, 6.547, 5.972], ["Ru", 4.519, 8.707, 6.074], ["Ru", 5.588, 6.273, 6.237], ["Ru", 4.166, 4.041, 6.261], ["Ru", 6.811, 3.738, 6.452], ["Ru", 5.269, 1.583, 6.577], ["Ru", 7.898, 1.361, 6.608], ["Ru", 9.319, 9.533, 6.851], ["Ru", 6.718, 9.855, 6.855], ["Ru", 7.874, 7.347, 7.09], ["Ru", 0.855, 7.182, 7.282], ["Ru", 9.014, 4.982, 7.361], ["Ru", 1.839, 4.65, 7.409], ["Ru", 0.407, 1.298, 7.852], ["Ru", 2.956, 2.228, 7.899], ["Ru", 4.032, 10.205, 8.183], ["Ru", 3.986, 5.725, 8.231], ["Ru", 6.653, 5.396, 8.414], ["Ru", 5.671, 8.064, 8.513], ["Ru", 1.415, 9.609, 8.537], ["Ru", 5.405, 3.26, 8.54], ["Ru", 6.743, 0.998, 8.805], ["Ru", 8.094, 3.101, 8.906], ["Ru", 8.155, 9.091, 9.004], ["O", 3.632, 3.893, 9.186], ["Ru", 0.84, 3.293, 9.19], ["Ru", 3.126, 7.913, 9.311], ["Ru", 0.427, 7.39, 9.702], ["Ru", 4.548, 1.369, 9.963], ["Ru", 7.655, 6.843, 10.033], ["Ru", 1.992, 0.921, 10.039], ["Ru", 9.077, 0.372, 10.269], ["Ru", 5.051, 6.17, 10.389], ["Ru", 2.283, 5.545, 10.443], ["Ru", 9.415, 5.03, 10.622], ["Ru", 6.805, 10.312, 10.794], ["Ru", 4.211, 9.702, 10.88], ["Ru", 6.816, 4.304, 10.893], ["Ru", 1.598, 9.197, 11.094], ["Ru", 4.203, 3.76, 11.189], ["Ru", 8.748, 8.665, 11.497], ["Ru", 1.624, 3.184, 11.512], ["Ru", 8.682, 2.608, 11.639], ["Ru", 6.093, 8.026, 11.729], ["Ru", 3.432, 7.404, 11.939], ["Ru", 6.106, 1.994, 11.983], ["Ru", 0.84, 6.794, 12.196], ["Ru", 3.44, 1.35, 12.241], ["Ru", 0.823, 0.796, 12.458], ["Ru", 7.944, 6.191, 12.497], ["Ru", 7.967, 0.228, 12.753], ["Ru", 5.333, 5.565, 12.805], ["Ru", 2.718, 5.001, 12.964], ["Ru", 5.66, 10.213, 13.073], ["Ru", 9.816, 4.406, 13.195], ["Ru", 3.071, 9.646, 13.272], ["Ru", 7.215, 3.809, 13.48], ["Ru", 0.477, 9.047, 13.581], ["Ru", 4.584, 3.203, 13.748], ["Ru", 7.579, 8.439, 13.823], ["Ru", 1.961, 2.614, 14.054], ["Ru", 4.95, 7.832, 14.08], ["Ru", 9.089, 2.046, 14.299], ["Ru", 2.327, 7.237, 14.322], ["Ru", 6.463, 1.438, 14.533], ["Ru", 9.457, 6.644, 14.56], ["Ru", 3.828, 0.846, 14.826], ["Ru", 6.829, 6.053, 14.855], ["Ru", 1.209, 0.257, 15.062], ["Ru", 4.2, 5.452, 15.139], ["Ru", 8.701, 10.292, 15.332], ["Ru", 1.581, 4.869, 15.352]], "upper_crystal": {"fills_the_heights_above_A": 15.485, "vectors_A": [[-9.7382, 0.0, 0.0], [-0.3638, -10.6345, 0.0], [-2.6212, -0.5951, 0.2604]], "atoms_A": [["Ru", 1.585, 4.87, 15.376], ["Ru", 1.962, 2.628, 14.031]]}}, "run_times": ["relaxations of the guest in the boundary's holes, on the learned potential PET-MAD (234 atoms): 521 s on 32 vCPUs (Intel Xeon).", "r²SCAN relaxation of the boundary with its guest, in our DFT code (234 atoms): 19 s on one H100.", "r²SCAN single points of the grains' perfect crystals, in our DFT code, 2 runs (2 atoms): 8 to 21 s each on one H200.", "r²SCAN relaxation of the clean boundary, in our DFT code (232 atoms): 12 s on one H200.", "relaxations of the guest in the perfect crystal's holes, on the learned potential PET-MAD (145 atoms): 95 s on 16 vCPUs (Intel Xeon).", "r²SCAN relaxation of the guest in the perfect crystal, in our DFT code, 3 runs (144 to 145 atoms): 184 to 344 s each on 16 vCPUs (AMD EPYC).", "r²SCAN single point of the perfect supercell, in our DFT code (144 atoms): 56 s on 16 vCPUs (AMD EPYC).", "r²SCAN single point of the guest in the perfect crystal, in our DFT code (145 atoms): 90 s on one H200.", "r²SCAN single point of the perfect supercell, in our DFT code (144 atoms): 72 s on one H200.", "PBEsol relaxation of the bulk, in our DFT code (2 atoms): 8 s on 16 vCPUs (AMD EPYC).", "PBEsol single point of the guest in the perfect crystal, in our DFT code (145 atoms): 56 s on one H200.", "PBEsol single point of the perfect supercell, in our DFT code (144 atoms): 40 s on one H200.", "RPBE relaxation of the bulk, in our DFT code (2 atoms): 9 s on 16 vCPUs (AMD EPYC).", "RPBE single point of the guest in the perfect crystal, in our DFT code (145 atoms): 57 s on one H200.", "RPBE single point of the perfect supercell, in our DFT code (144 atoms): 44 s on one H200.", "r²SCAN single point of the bicrystal with its guests, in our DFT code (234 atoms): 184 s on one H200.", "PBEsol single point of the bicrystal with its guests, in our DFT code (234 atoms): 88 s on one H200.", "PBEsol single points of the grains' perfect crystals, in our DFT code (2 atoms): 9 s on one H200.", "RPBE single point of the bicrystal with its guests, in our DFT code (234 atoms): 54 s on one H200.", "RPBE single points of the grains' perfect crystals, in our DFT code (2 atoms): 10 s on one H200.", "r²SCAN single point of the bicrystal, in our DFT code (232 atoms): 176 s on one H200.", "PBEsol single point of the bicrystal, in our DFT code (232 atoms): 81 s on one H200.", "RPBE single point of the bicrystal, in our DFT code (232 atoms): 50 s on one H200.", "r²SCAN transmission in our DFT code, 2 runs (349 to 350 atoms): 325 to 333 s each on one H200.", "PBEsol transmission in our DFT code, 2 runs (349 to 350 atoms): 302 to 307 s each on one H200.", "LAK transmission in our DFT code, 2 runs (349 to 350 atoms): 361 to 375 s each on one H200.", "r²SCAN relaxation of the boundary with its guests taken out again, in our DFT code (232 atoms): 19 s on one H200."]}